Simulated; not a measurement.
{"formula": "C14H17N3S", "space_group": "P-1", "property": "relaxed structure and formation energy", "method": {"name": "r²SCAN+rVV10", "program": "dft", "known_error": "On molecular and organic crystals with hydrogen in our tests, none with a Hubbard U, it put 14 formation energies 0.1 eV per atom below their measured enthalpies, and made volumes 5% too small, on average. Its competing phases and elements may have used any of our builds. Put on one zero, their energies agreed within 0.13 meV per atom in nine of ten, but about one magnetic run in fifty ended in another state."}, "notes": ["The hull is built from a list of measured and predicted phases of these elements, in the same method. Most of those were relaxed by a learned potential and then loosely by DFT, which in a few left the potential's cell as it was.", "The formation energy leaves out zero-point energy, which matters with so much hydrogen, and in our tests those of compounds rich in N–H bonds lay 0.06 to 0.19 eV per atom below their measured enthalpies.", "The cohesive energy is relative to free atoms, and not to free molecules.", "An organic compound can lie far above the hull and still keep, since its bonds change only over high barriers.", "The groups are judged by their atoms' distances, and leave out bonds to metals.", "A label such as C1 counts that element's sites, in the structure's order.", "The formation energy is relative to graphite, H₂ molecules, N₂ molecules and orthorhombic S₈.", "Our list of phases has no other structure of this formula, so none was compared."], "caution": "Some of these results are doubtful; see the notes after them.", "values": {"formation_energy_eV_per_atom": -0.041, "energy_above_hull_meV_per_atom": 174, "cohesive_energy_eV_per_atom": 4.76, "band_gap_eV": 1.87, "gap_is_direct": true, "least_direct_gap_eV": 1.87, "density_g_per_cm3": 1.33, "volume_Å3_per_atom": 9.29, "magnetic_order": "none", "covalent_groups_of_non_metals_per_formula_unit": {"C14H17N3S": 1}, "dimensions_of_bonding": 0, "is_polar": false, "nearest_neighbours_Å": {"H–N": 1.02, "C–H": 1.08, "C–N": 1.16, "C–C": 1.36, "C–S": 1.68}, "neighbours": {"C1": "1 N at 1.16 Å and 1 C at 1.41 Å (N–C–C 177°)", "C2, C9, C10, C12 and C13": "1 H at 1.08 to 1.09 Å and 2 C at 1.36 to 1.42 Å (C–C–C 121 to 130°)", "C3 and C5": "3 C at 1.38 to 1.47 Å", "C4 and C11": "3 H at 1.09 Å and 1 C at 1.52 Å", "C6": "1 N at 1.34 Å, 1 C at 1.47 Å (N–C–C 116°) and 1 S at 1.68 Å", "C7 and C8": "2 H at 1.09 Å (106° apart), 1 N at 1.46 Å and 1 C at 1.52 Å (N–C–C 112 to 114°)", "C14": "1 N at 1.35 Å and 2 C at 1.42 Å", "H1, H2, H3, H4, H5, H6, H8, H9, H10, H11, H12, H13, H15, H16 and H17": "1 C at 1.08 to 1.09 Å", "H7": "1 N at 1.02 Å, facing 1 N at 2.03 Å (N–H···N 156°)", "H14": "1 N at 1.02 Å, facing 1 S at 2.46 Å (N–H···S 160°)", "N1": "1 C at 1.16 Å", "N2": "2 H at 1.02 Å (115° apart) and 1 C at 1.34 Å", "N3": "3 C (1 at 1.35 and 2 at 1.46 Å)", "S": "1 C at 1.68 Å"}, "lowest_mixture_of_other_formulas": [{"formula": "C", "share_of_atoms": 0.357}, {"formula": "(NH4)2S", "space_group": "Fm-3m", "share_of_atoms": 0.314, "formation_energy_eV_per_atom": -0.377, "structure_is_from": "OQMD"}, {"formula": "CH4", "space_group": "I-43m", "share_of_atoms": 0.214, "formation_energy_eV_per_atom": -0.258, "structure_is_from": "the Materials Project"}, {"formula": "NH3", "space_group": "P2_13", "share_of_atoms": 0.114, "formation_energy_eV_per_atom": -0.365, "structure_is_from": "the Materials Project"}], "energy_above_that_mixture_meV_per_atom": 174}, "structure": {"cell": {"a": 8.587, "b": 8.328, "c": 10.686, "alpha": 85.18, "beta": 69.2, "gamma": 65.82}, "sites": [["C", "2i", 0.0057, 0.0091, 0.3106], ["C", "2i", 0.0309, 0.1744, 0.1105], ["C", "2i", 0.0621, 0.8401, 0.7566], ["C", "2i", 0.1069, 0.5305, 0.1741], ["C", "2i", 0.1968, 0.0536, 0.0187], ["C", "2i", 0.2311, 0.6975, 0.6732], ["C", "2i", 0.224, 0.23, 0.3969], ["C", "2i", 0.2354, 0.4759, 0.2525], ["C", "2i", 0.277, 0.1115, 0.8933], ["C", "2i", 0.2933, 0.8766, 0.0424], ["C", "2i", 0.2971, 0.2446, 0.504], ["C", "2i", 0.4381, 1.0034, 0.7991], ["C", "2i", 0.4525, 0.7666, 0.9491], ["C", "2i", 0.4689, 0.1752, 0.1771], ["H", "2i", -0.0103, 0.4976, 0.224], ["H", "2i", 0.0341, 0.6989, 0.9264], ["H", "2i", 0.0557, 0.6732, 0.1672], ["H", "2i", 0.0779, 0.3131, 0.4273], ["H", "2i", 0.1629, 0.5423, 0.3531], ["H", "2i", 0.176, 0.4674, 0.0723], ["H", "2i", 0.1959, 0.806, 0.499], ["H", "2i", 0.2106, 0.2471, 0.8715], ["H", "2i", 0.242, 0.8242, 0.1364], ["H", "2i", 0.2277, 0.2017, 0.5986], ["H", "2i", 0.2388, 0.0958, 0.3829], ["H", "2i", 0.2761, 0.3805, 0.5217], ["H", "2i", 0.3471, 0.5176, 0.2065], ["H", "2i", 0.3988, 0.6256, 0.4754], ["H", "2i", 0.4435, 0.1634, 0.4733], ["H", "2i", 0.4918, 0.0562, 0.7056], ["H", "2i", 0.5208, 0.6335, 0.9736], ["N", "2i", 0.0564, 0.8882, 0.3709], ["N", "2i", 0.2822, 0.7165, 0.5412], ["N", "2i", 0.3124, 0.2866, 0.2686], ["S", "2i", 0.3538, 0.5201, 0.7373]], "relaxed_in": "r²SCAN+rVV10", "before_relaxation": {"source": "a measured one from the Crystallography Open Database", "space_group": "P-1", "cell": {"a": 8.753, "b": 8.89, "c": 10.83, "alpha": 85.44, "beta": 69.76, "gamma": 63.65}, "sites": [["C", "2i", 0.0051, 0.0135, 0.3088], ["C", "2i", 0.0278, 0.1731, 0.1159], ["C", "2i", 0.0623, 0.8374, 0.7559], ["C", "2i", 0.1208, 0.5228, 0.1723], ["C", "2i", 0.1914, 0.0515, 0.0209], ["C", "2i", 0.2277, 0.695, 0.6713], ["C", "2i", 0.2325, 0.2332, 0.3896], ["C", "2i", 0.2428, 0.4689, 0.2522], ["C", "2i", 0.2746, 0.104, 0.9023], ["C", "2i", 0.2799, 0.879, 0.0368], ["C", "2i", 0.3009, 0.2389, 0.4972], ["C", "2i", 0.4326, 0.9966, 0.8083], ["C", "2i", 0.4361, 0.7697, 0.9436], ["C", "2i", 0.4797, 0.1764, 0.1744], ["H", "2i", 0.0237, 0.4917, 0.2125], ["H", "2i", 0.0257, 0.7232, 0.9158], ["H", "2i", 0.0712, 0.6428, 0.1688], ["H", "2i", 0.1027, 0.3058, 0.4182], ["H", "2i", 0.1739, 0.5286, 0.3395], ["H", "2i", 0.1893, 0.4684, 0.0843], ["H", "2i", 0.2133, 0.8043, 0.5136], ["H", "2i", 0.22, 0.2168, 0.8867], ["H", "2i", 0.2298, 0.8379, 0.114], ["H", "2i", 0.241, 0.1992, 0.5751], ["H", "2i", 0.2518, 0.1191, 0.374], ["H", "2i", 0.276, 0.3528, 0.5166], ["H", "2i", 0.3404, 0.5009, 0.2109], ["H", "2i", 0.3722, 0.6349, 0.4881], ["H", "2i", 0.4297, 0.1684, 0.4691], ["H", "2i", 0.4833, 0.0382, 0.7317], ["H", "2i", 0.4883, 0.6565, 0.9585], ["N", "2i", 0.0541, 0.8975, 0.3653], ["N", "2i", 0.2768, 0.7136, 0.5425], ["N", "2i", 0.3224, 0.2866, 0.2659], ["S", "2i", 0.346, 0.52, 0.7312]]}}, "measured": ["Measured at 298 K: a = 8.753 Å, b = 8.890 Å, c = 10.830 Å, α = 85.44°, β = 69.76° and γ = 63.65° (Nesterov and Nesterov, Acta Crystallographica C, 2004; COD 2014556). The relaxed volume is 7.9% smaller. In the measured cell, the relaxed fractional coordinates put every atom but H within 0.17 Å of its measured place, and every H within 0.36 Å. A measured place of H is often rough, above all where it was found with X-rays, which hardly see H and put it too near the atom that it is bonded to."], "notes_on_the_results": {"notes": ["DFT reaches this structure both by itself and after a learned potential has taken the relaxation's first steps. No distortion of lower symmetry was looked for, except any that an order of spins or orbitals brings, so the crystal may be unstable against one.", "Its volume ends 8% smaller and its cell's b ends 6% shorter than in the measured structure from which it began. The calculation leaves out thermal and zero-point expansion.", "The strongest bonds, judged by their lengths, form separate C₁₄H₁₇N₃S groups, and the shortest contact between those is H–N at 2.03 Å. Between atoms other than H it is N–N at 2.98 Å.", "No moments survive from a start with parallel spins.", "The band gap is direct, at the zone-boundary point k = (0, 0.5, −0.5). Here k is in the reciprocal axes of the conventional cell.", "In our tests on crystals of molecules, so narrow a gap in r²SCAN+rVV10 was typically 25 to 40% narrower than HSE06's, which may itself be too narrow."]}, "run_times": {"relaxation_and_ground_state": ["The learned potential PET-MAD, first guess at the structure, which DFT may not use (70 atoms): 50 s on 4 vCPUs (AMD EPYC).", "r²SCAN+rVV10 single point, 2 runs (70 atoms, 18 k-points, spin-polarised): 10 to 19 s each on 16 vCPUs.", "r²SCAN+rVV10 relaxation, 5 runs (70 atoms): from 10 s (12 k-points, 2 steps) to 50 s (18 k-points, 15 steps) on 16 vCPUs, summing to 2.2 min.", "r²SCAN+rVV10 single point with band energies, 2 runs (70 atoms, 18 k-points): 12 s (bands at 40 k-points) and 43 s (bands at 97 k-points) on 16 vCPUs.", "Together these used 61 vCPU-minutes."]}}